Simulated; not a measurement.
{"formula": "Co3Ir", "space_group": "Pmm2", "property": "relaxed structure and formation energy", "method": {"name": "r²SCAN", "program": "dft", "known_error": "On magnetic metals in our tests, it missed measured formation enthalpies by 0.08 eV per atom and volumes by 2% on average. Its competing phases and elements may have used one too. Put on one zero, their energies agreed within 0.13 meV per atom in nine of ten, but about one magnetic run in fifty ended in another state."}, "notes": ["A learned potential took the relaxation's first steps, and DFT finished it. No distortion of lower symmetry was looked for, except any that an order of spins or orbitals brings, so the crystal may be unstable against one.", "The values with spin–orbit coupling rest on a further run, with no atom moved and the spins started along c. All the others leave it out.", "The hull is built from a list of measured and predicted phases of these elements, in the same method. Most of those were relaxed by a learned potential and then loosely by DFT, which in a few left the potential's cell as it was.", "In our tests the cohesive energies of 22 transition metals missed by 0.4 eV per atom on average, and a compound carries its elements' errors in proportion.", "The states at the Fermi level are averaged over about 0.1 eV.", "A label such as Co1 counts that element's sites, in the structure's order.", "The formation energy is relative to ferromagnetic fcc Co (lower in r²SCAN than its usual form) and fcc Ir.", "r²SCAN puts the magnetic metals Cr, Fe and Co too low in energy beside many of their compounds, so one that has been made can seem unstable, most of all where that element is among its competing phases. In our tests, the formation energies of CoSb, Co₂P, Zr₂Co, HfCo₂, FeGe, FeSi and Cr₃Si lay about 0.1 to 0.2 eV per atom above measured ones, but those of Pt's alloys with Cr or Fe (CrPt₃, FePt, FePt₃ and Fe₃Pt) lay about as far below.", "r²SCAN can give a metal moments that are too large, or that the real one lacks, and can choose the wrong order."], "values": {"formation_energy_eV_per_atom": 0.031, "energy_above_hull_meV_per_atom": 31, "cohesive_energy_eV_per_atom": 5.29, "band_gap_eV": 0.0, "states_at_fermi_level_per_eV_per_atom": 0.87, "unenhanced_sommerfeld_coefficient_mJ_per_K2_per_mol_of_atoms": 2.06, "density_g_per_cm3": 12.98, "volume_Å3_per_atom": 11.8, "magnetic_order": "ferromagnetic", "kind_of_order_is_decided_in_this_method": true, "net_moment_μB_per_formula_unit": 6.08, "formation_energy_with_spin_orbit_eV_per_atom": 0.025, "band_gap_with_spin_orbit_eV": 0.0, "states_at_fermi_level_with_spin_orbit_per_eV_per_atom": 0.87, "dimensions_of_bonding": 3, "is_polar": true, "nearest_neighbours_Å": {"Co–Co": 2.48, "Co–Ir": 2.54}, "neighbours": {"Co1": "8 Co at 2.48 to 2.63 Å and 4 Ir at 2.54 Å [anticuboctahedron]", "Co2": "8 Co (4 at 2.52, 2 at 2.53 and 2 at 2.62 Å) and 4 Ir (2 at 2.55 and 2 at 2.56 Å) [anticuboctahedron]", "Co3": "10 Co at 2.48 to 2.63 Å and 2 Ir at 2.58 Å [anticuboctahedron]", "Ir": "10 Co at 2.54 to 2.58 Å and 2 Ir at 2.62 Å [anticuboctahedron]"}, "lowest_mixture_of_other_formulas": [{"formula": "Co", "share_of_atoms": 0.75}, {"formula": "Ir", "share_of_atoms": 0.25}], "energy_above_that_mixture_meV_per_atom": 31}, "structure": {"cell": {"a": 2.62, "b": 4.111, "c": 4.383}, "sites": [["Co", "1a", 0, 0, 0], ["Co", "1b", 0, 0.5, 0.3378], ["Co", "1c", 0.5, 0, 0.4806], ["Ir", "1d", 0.5, 0.5, 0.837]], "relaxed_in": "r²SCAN", "before_relaxation": {"source": "a calculated one from the Alexandria database", "space_group": "Pmm2", "cell": {"a": 2.609, "b": 4.137, "c": 4.445}, "sites": [["Co", "1a", 0, 0, 0], ["Co", "1b", 0, 0.5, 0.3313], ["Co", "1c", 0.5, 0, 0.4839], ["Ir", "1d", 0.5, 0.5, 0.8318]]}}, "notes_on_the_results": {"notes": ["Another structure of this formula, one built by analogy with a form of Mn₃Ir, in space group P6_3/mmc, lies 15 meV per atom below the crystal. That structure has a formation energy of 0.016 eV per atom and 11.8 Å³ per atom, and is listed with 8 atoms in its primitive cell. On its own mesh of k-points, that structure's gap is zero in r²SCAN."]}, "run_times": {"relaxation_and_ground_state": ["The learned potential PET-OMat, first guess at the structure, which DFT may not use (4 atoms): 9 s on 4 vCPUs (AMD EPYC).", "r²SCAN single point, 15 runs: from 8 s (4 atoms, 924 k-points, light settings) to 28 s (4 atoms, 924 k-points, spin-polarised, light settings) on 4 vCPUs (AMD EPYC), summing to 4.6 min.", "r²SCAN single point, 11 runs (8 atoms, spin-polarised): from 11 s (480 k-points, light settings) to 41 s (8×8×8 k-mesh, light settings) on 16 vCPUs (AMD EPYC), summing to 3.2 min.", "r²SCAN relaxation, 3 runs (spin-polarised): from 13 s (8 atoms, 396 k-points, 6 steps) to 41 s (4 atoms, 4,356 k-points, 6 steps) on 16 vCPUs (AMD EPYC), summing to 74 s.", "r²SCAN single point (4 atoms, 924 k-points, spin-polarised, light settings): 39 s on 4 vCPUs (AMD EPYC).", "r²SCAN relaxation (4 atoms, 770 k-points, spin-polarised, 2 steps): 31 s on 16 vCPUs (AMD EPYC).", "r²SCAN single point with band energies (4 atoms, 4,356 k-points, bands at 714 k-points, spin-polarised): 27 s on 16 vCPUs (AMD EPYC).", "r²SCAN single point with density of states (4 atoms, 3,388 k-points, spin-polarised): 19 s on 16 vCPUs (AMD EPYC).", "r²SCAN+SOC single point with density of states (4 atoms, 3,388 k-points): 3.5 min on 16 vCPUs (AMD EPYC).", "Together these used 2.8 vCPU-hours."]}}